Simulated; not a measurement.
{"formula": "Co3O2(BO3)", "space_group": "Pbam", "property": "dielectric response", "method": {"name": "r²SCAN+U (U = 2.3 eV on Co) finite displacements for the vibrations and the Born charges, by forces and Berry phases, and HSE06 perturbation theory for the electronic permittivity, at 0 K, in its magnetic order", "program": "dft", "known_error": "In our tests of this method on magnetic insulators in which HSE06 gave a value, most of them with a U, the electronic permittivity was typically 5% from the measured one (12 crystals, whose mean errors reached 10%), and the static one typically 7% (15, many measured at room temperature, whose mean errors reached 21%)."}, "notes": ["Perturbation theory here doesn't take r²SCAN with spin, so the electronic permittivity is HSE06's, on the same structure.", "The indices and the reflectance, at normal incidence, hold well below the gap and above the vibrations, and the polarisability is by Clausius and Mossotti's relation. A single permittivity is a mean over directions, and the single index and the reflectance follow from the mean electronic permittivity. The principal indices are listed lowest first, and the birefringence is their spread.", "Tensors have x along a and y in the plane of a and b, and a Born tensor is that of the atom at its site's listed position, with a row for each direction of the field. An element's sites are numbered in the structure's order.", "The listed frequencies are harmonic, at Γ and transverse, with each degenerate set given once. Stability away from Γ wasn't calculated.", "The remaining notes are on the crystal's structure and ground state.", "In our tests on oxides, the gap in r²SCAN with a U missed measured ones by 0.5 eV on average, and was about as often too wide as too narrow.", "r²SCAN+U can choose the wrong magnetic order, or give one to a crystal that really has none."], "values": {"static_permittivity": 9.19, "electronic_permittivity": 4.81, "ionic_permittivity": 4.38, "refractive_index": 2.19, "principal_refractive_indices": [2.122, 2.205, 2.25], "birefringence": 0.128, "reflectance_below_the_gap": 0.14, "electronic_polarisability_Å3_per_formula_unit": 11.1, "static_permittivity_tensor": [[9.35, 0, 0], [0, 8.69, 0], [0, 0, 9.52]], "electronic_permittivity_tensor": [[4.86, 0, 0], [0, 4.5, 0], [0, 0, 5.06]], "born_charges_e": [{"site": "Co1", "mean": 2.42, "tensor": [[2.63, -0.2, 0], [-0.33, 2.39, 0], [0, 0, 2.25]]}, {"site": "Co2", "mean": 2.23, "tensor": [[2.87, -0.58, 0], [-0.2, 1.89, 0], [0, 0, 1.94]]}, {"site": "Co3", "mean": 2.63, "tensor": [[2.01, -0.4, 0], [-0.39, 2.22, 0], [0, 0, 3.67]]}, {"site": "Co4", "mean": 2.25, "tensor": [[2.58, 0.31, 0], [0.17, 2.24, 0], [0, 0, 1.93]]}, {"site": "B", "mean": 2.31, "tensor": [[2.79, -0.13, 0], [0.22, 3.39, 0], [0, 0, 0.75]]}, {"site": "O1", "mean": -1.94, "tensor": [[-2.69, -0.06, 0], [0.17, -1.75, 0], [0, 0, -1.36]]}, {"site": "O2", "mean": -1.85, "tensor": [[-1.67, -0.22, 0], [-0.53, -2.76, 0], [0, 0, -1.12]]}, {"site": "O3", "mean": -1.88, "tensor": [[-1.83, 0.38, 0], [0.27, -2.7, 0], [0, 0, -1.12]]}, {"site": "O4", "mean": -1.77, "tensor": [[-1.77, -0.06, 0], [-0.12, -1.43, 0], [0, 0, -2.11]]}, {"site": "O5", "mean": -2.08, "tensor": [[-2.17, 0.21, 0], [0.3, -1.35, 0], [0, 0, -2.73]]}], "infrared_active_frequencies_cm-1": [119, 135, 144, 158, 159, 166, 167, 191, 201, 206, 226, 252, 256, 273, 276, 288, 306, 326, 327, 328, 331, 343, 359, 390, 401, 405, 449, 458, 464, 516, 520, 525, 546, 549, 628, 631, 649, 655, 665, 668, 678, 952, 961, 1218, 1272, 1304, 1331], "permittivity_that_each_adds": [0.02, 0.0, 0.0, 0.02, 0.1, 0.06, 0.02, 0.0, 0.01, 0.07, 0.02, 0.22, 0.05, 0.18, 0.01, 0.05, 0.01, 0.32, 0.03, 0.16, 0.0, 0.57, 0.03, 0.22, 0.04, 0.26, 0.15, 0.09, 0.0, 0.13, 0.33, 0.59, 0.0, 0.05, 0.03, 0.05, 0.0, 0.0, 0.01, 0.0, 0.09, 0.0, 0.0, 0.23, 0.03, 0.12, 0.0], "other_optical_frequencies_cm-1": [69, 75, 109, 121, 128, 148, 161, 163, 171, 176, 185, 194, 196, 246, 250, 252, 259, 279, 292, 297, 298, 313, 320, 325, 333, 345, 347, 360, 369, 376, 388, 419, 433, 443, 449, 460, 497, 510, 513, 518, 538, 555, 572, 610, 630, 650, 655, 656, 674, 675, 675, 676, 955, 959, 1238, 1291, 1310, 1347], "highest_polar_longitudinal_frequency_cm-1": 1364}, "structure": {"cell": {"a": 9.318, "b": 12.009, "c": 2.962}, "sites": [["Co", "2a", 0, 0, 0], ["Co", "2d", 0, 0.5, 0.5], ["Co", "4g", 0.2428, 0.3878, 0], ["Co", "4h", 0.0029, 0.7762, 0.5], ["B", "4g", 0.235, 0.6394, 0], ["O", "4g", 0.1189, 0.1415, 0], ["O", "4g", 0.1586, 0.5403, 0], ["O", "4g", 0.1608, 0.7388, 0], ["O", "4h", 0.1165, 0.3585, 0.5], ["O", "4h", 0.1249, 0.9194, 0.5]], "relaxed_in": "r²SCAN+U (U = 2.3 eV on Co)", "starting_structure": "a measured one from the Crystallography Open Database"}, "ground_state": {"method": "r²SCAN+U", "program": "dft", "energy_above_hull_meV_per_atom": 27, "magnetic_order": "ferrimagnetic"}, "notes_on_the_results": {"notes": ["Of the 4.38 that the ions add to the mean permittivity, 0.59 comes from the vibration at 525 cm⁻¹ (kinetic energy 77% O and 23% Co) and 0.57 from that at 343 cm⁻¹ (77% Co and 21% O). The lowest vibration that adds 0.1 or more is at 252 cm⁻¹ (85% Co and 12% O), and adds 0.22. The polar vibrations' mean frequency, weighted by what each adds and taken over inverse squares, is 351 cm⁻¹. That leaves out those under 159 cm⁻¹, which together add only 0.04.", "The lowest optical vibration's kinetic energy is 72% Co and 27% O, and the highest one's 72% B and 28% O.", "The structure's symmetry forbids piezoelectricity.", "For comparison, the crystal was relaxed again and calculated wholly in PBEsol, with a U of 3.32 eV on Co. Its volume there is 1.8% smaller. Its gap on the k-mesh is then 1.24 eV. That gives a mean electronic permittivity of 6.38 and a static one of 10.8, with the lowest vibration at 71 cm⁻¹. That relaxation, and any run in PBEsol with phonons or Berry phases, count in this record's times, but not in its values."]}, "run_times": {"this_property": ["r²SCAN+U finite-difference Γ-point phonons with their ground state (36 atoms, 60 k-points, spin-polarised): 32 min on 16 vCPUs (AMD EPYC).", "r²SCAN+U single point with Berry-phase polarisation, 37 runs (36 atoms, 120 k-points, spin-polarised): 40 s to 2.6 min each on 16 vCPUs (AMD EPYC), summing to 69 min.", "HSE06 single point (36 atoms, 12 k-points, spin-polarised): 9.9 min on 16 vCPUs (AMD EPYC).", "HSE06 DFPT permittivity and Born charges with their ground state (36 atoms, 12 k-points, further k-points of its own for the field's response, spin-polarised): 15 min on 32 vCPUs (AMD EPYC).", "PBEsol+U single point (36 atoms, 28 k-points, spin-polarised): 53 s on 4 vCPUs (AMD EPYC).", "PBEsol+U single point (36 atoms, 120 k-points, spin-polarised): 30 s on 16 vCPUs (AMD EPYC).", "PBEsol+U search for the lowest filling of the orbitals (36 atoms, 10 k-points, spin-polarised, light settings): 24 min on 4 vCPUs (AMD EPYC).", "PBEsol+U relaxation (36 atoms, 28 k-points, spin-polarised, 7 steps): 32 s on 16 vCPUs (AMD EPYC).", "PBEsol+U single point with band energies, 2 runs (36 atoms, 120 k-points, spin-polarised): 32 s (bands at 15 k-points) and 60 s (bands at 66 k-points) on 16 vCPUs (AMD EPYC).", "PBEsol+U DFPT Γ-point phonons, permittivity and Born charges with their ground state (36 atoms, 64 k-points, 256-point k-mesh for the field's response in a reduced basis, spin-polarised): 1.8 h on 32 vCPUs (AMD EPYC).", "Together these used 98 vCPU-hours."]}}